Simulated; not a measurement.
{"material": "amorphous TeO₂", "defect": "interstitial Ag", "method": "These results are calculated by density functional theory, in the hybrid HSE06 unless a key names another functional. The film is modelled by 6 periodic cells, with no surface, which were chosen from 8 for a low energy and a wide gap. First the learned potential PET-MAD-S 1.6 quenched them from the melt at about 50 K/ps, with springs to keep hot anions from pairing. r²SCAN then aged each by keeping whichever of over 100 local disturbances lowered it, and r²SCAN+rVV10 relaxed it to zero stress. Plain r²SCAN then relaxed its atoms once more. Each site is a random hollow of a cell. The film only relaxes about the defect, and isn't melted or annealed with it, so an impurity that was there during growth may be bonded otherwise. The search can move the defect by a bond or more, and to another place at each charge. Our plane-wave PAW DFT code relaxed each charge at fixed volume and spin, first in r²SCAN (500 eV) from distorted starts and from the neighbouring charges' structures, and then in HSE06 (450 eV) from the best of those, at Γ. Spin–orbit coupling and zero-point motion are left out. Charged cells have Kumagai and Oba's correction, and vertical levels that of Gake et al., both in our own code, with the film's dielectric constants from perturbation theory in r²SCAN, at Γ in one to three of its cells.", "known_error": "In our tests, mostly on vacancies, H and main-group guests in oxides and nitrides, a site's thermodynamic level in HSE06 moved by 0.05 eV in VASP at the same structures (root mean square), by 0.2 in a cell four times as large, and by 0.2 with 60% more starts, which moved a mean of six sites by 0.1. Most hardly moved, and a few by 1 eV or more. Those starts moved HSE06's vertical levels by 0.4 eV, and formation energies in both HSE06 and r²SCAN by 0.2, apart from two sites in Si₃N₄. Where we compared them, HSE06's gaps of such cells lay from about 1.5 eV under measured ones (SiO₂ and AlN) to about 1 over (Nb₂O₅), so whether a level near an edge is in a real film's gap isn't settled.", "check_against_measurements": "In HSE06, eleven vertical levels in amorphous oxides were 0.9 eV from measured absorption, photoemission and detrapping energies (root mean square), which misses our bar of 0.6, though an absorption also has the attraction that these leave out. The error in a change was 1.2 eV, against 2.1 for predicting none. HSE06's thermodynamic levels in two silicate glasses failed against redox potentials in melts: under 80% of pairs were in order, and changes were worse than predicting none. A melt compensates each charge and these cells don't, and the errors follow the defect's charge, by about 1 eV for each unit.", "definitions": "A level is the Fermi level at which two relaxed charges are equal in energy, whatever barrier lies between them. A vertical level keeps the atoms of its first charge, and has no attraction between electron and hole. Each method's edges are its own highest filled and lowest empty levels of the same cell with nothing added. They can be tail states, and they and the film's own traps can lie on the miscoordinated atoms that a fast quench leaves. U is the level at which a charge gains an electron less that at which it loses one. It is given only at sites where every carrier is on or beside the defect, and the spin on the Ag changes in both steps with no bond between anions made or broken, so its mean needn't be the difference of the mean levels. A carrier counts as spread if under about half of it lies in a sphere of 15 atoms' volume. So small a cell can't hold a shallow, hydrogen-like state. A state with no unpaired electron is spin-restricted. Each method has its own state of each charge, which is the lowest that it found, except that one with a spread carrier has to be 0.7 eV lower to count, and one with a carrier trapped elsewhere 0.5 eV. Charges that weren't tried can be lower, as the film itself can trap further carriers. A bond is any contact within 0.45 Å of the covalent radii's sum that no third atom bridges at over 80°. Formation energies have the Fermi level at the method's own valence edge, and exchange atoms with fcc Ag. They leave out what the glass itself gained, where undoing the defect shows a gain. If the Ag held all the change, its formal valence would be the charge. An atom's spin or share is that in its Voronoi cell.", "charges_tried": ["+3", "+2", "+1", "0", "−1"], "site": "4 of 6", "place_angstrom": [3.57, 1.43, 5.87], "the_host_cells_atoms_by_number_of_bonds_in_r2scan": {"O": {"1": 3, "2": 59, "3": 6}, "Te": {"3": 8, "4": 15, "5": 11}}, "structure_before_relaxing_made_from_the_r2scan_host": {"lattice_angstrom": [[12.537, -0.058, 0.458], [-0.056, 11.544, 0.26], [0.458, 0.265, 11.559]], "positions_angstrom": {"O1": [10.78, 6.25, 7.0], "O2": [3.38, 7.62, 10.24], "O3": [12.35, 3.47, 6.59], "O4": [8.45, 5.75, 5.36], "O5": [10.99, 3.39, 11.59], "O6": [0.16, 9.71, 6.45], "O7": [2.92, 10.2, 11.82], "O8": [7.01, 1.0, 10.24], "O9": [11.35, 1.76, 4.79], "O10": [3.28, 4.28, 3.96], "O11": [6.28, 2.68, 6.14], "O12": [9.64, 2.76, 2.69], "O13": [7.9, 2.53, 0.79], "O14": [8.27, 0.73, 6.98], "O15": [9.73, 3.59, 6.33], "O16": [2.31, -0.44, 7.22], "O17": [4.28, 2.74, 9.45], "O18": [11.48, 2.67, 8.94], "O19": [4.43, 6.4, 12.42], "O20": [1.34, 10.95, 2.54], "O21": [1.52, 6.46, 3.62], "O22": [1.85, 5.16, 6.07], "O23": [5.46, 1.57, 0.75], "O24": [4.84, 11.61, 3.21], "O25": [7.72, 4.66, 2.72], "O26": [6.37, 2.29, 3.36], "O27": [4.58, 11.33, 9.63], "O28": [5.67, 8.5, 7.51], "O29": [2.14, 4.3, 10.76], "O30": [10.29, 7.3, 3.62], "O31": [10.35, 7.36, 0.86], "O32": [10.05, 8.6, 7.93], "O33": [11.82, 0.86, 2.49], "O34": [3.6, 8.21, 2.86], "O35": [6.98, 10.05, 10.44], "O36": [2.9, 8.18, 7.57], "O37": [4.67, 8.63, 0.32], "O38": [9.63, 0.25, 1.19], "O39": [6.56, 9.25, 3.88], "O40": [3.01, 2.3, 0.75], "O41": [5.58, 5.67, 7.06], "O42": [5.93, 11.35, 5.8], "O43": [8.91, 8.07, 10.22], "O44": [6.93, 10.94, 1.59], "O45": [7.34, 8.33, 0.96], "O46": [5.19, 3.94, 1.49], "O47": [10.16, 10.73, 6.66], "O48": [1.02, 9.2, 9.26], "O49": [8.82, 2.9, 9.76], "O50": [11.47, 10.47, 4.43], "O51": [7.74, 7.01, 8.02], "O52": [1.34, 2.24, 2.89], "O53": [12.22, 9.39, 1.2], "O54": [3.96, 9.32, 5.34], "O55": [3.1, 5.12, 8.42], "O56": [9.08, 9.53, 2.62], "O57": [1.91, 1.06, 9.57], "O58": [4.04, 6.66, 5.15], "O59": [2.25, 2.69, 7.28], "O60": [9.95, 11.22, 9.35], "O61": [6.67, 5.86, 0.29], "O62": [8.89, 8.91, 5.25], "O63": [5.78, 4.79, 4.5], "O64": [1.53, 4.6, 1.81], "O65": [11.48, 7.15, 9.66], "O66": [12.71, 0.88, 6.87], "O67": [0.73, 7.44, 10.99], "O68": [10.93, 4.95, 2.21], "Te69": [3.86, 4.52, 10.01], "Te70": [11.04, 2.03, 6.73], "Te71": [0.45, 0.61, 3.63], "Te72": [7.11, 2.78, 10.92], "Te73": [6.55, 11.16, 3.78], "Te74": [8.9, 10.4, 8.1], "Te75": [4.1, 9.6, 7.18], "Te76": [10.44, 2.04, 10.33], "Te77": [5.58, 5.74, 1.83], "Te78": [5.58, 11.17, 11.2], "Te79": [6.41, 1.03, 6.96], "Te80": [9.97, 0.86, 2.95], "Te81": [11.49, 6.75, 2.25], "Te82": [1.1, 4.16, 7.5], "Te83": [0.91, 10.87, 0.69], "Te84": [8.3, 8.12, 3.68], "Te85": [2.99, 7.88, 0.73], "Te86": [4.61, 2.18, 2.3], "Te87": [9.21, 4.03, 1.27], "Te88": [3.28, 1.3, 8.41], "Te89": [4.22, 4.83, 5.76], "Te90": [11.85, 8.58, 10.97], "Te91": [7.32, 3.64, 4.33], "Te92": [8.41, 10.08, 0.89], "Te93": [2.71, 7.94, 4.46], "Te94": [1.26, 2.94, 0.89], "Te95": [0.41, 11.0, 7.84], "Te96": [10.24, 5.22, 5.53], "Te97": [9.75, 6.88, 8.78], "Te98": [1.85, 7.46, 9.15], "Te99": [1.41, 4.57, 3.79], "Te100": [6.65, 7.13, 6.54], "Te101": [11.05, 9.24, 5.81], "Te102": [7.05, 8.03, 10.84], "Ag103": [3.57, 1.43, 5.87]}}, "gap_in_hse06_ev": 3.91, "gap_in_r2scan_ev": 3.1, "levels": [{"charges": "+3/+2", "above_valence_edge_in_hse06_ev": 1.14, "below_conduction_edge_in_hse06_ev": 2.77, "above_valence_edge_in_r2scan_ev": 0.4, "notes_on_hse06": ["Here a carrier lies mainly on the film's atoms beyond the defect's first neighbours at charge +3, in a trap that the film has anyway or that the defect made."]}, {"charges": "+2/+1", "above_valence_edge_in_hse06_ev": 0.65, "below_conduction_edge_in_hse06_ev": 3.25, "above_valence_edge_in_r2scan_ev": 0.36}, {"charges": "+1/0", "above_valence_edge_in_hse06_ev": 3.19, "below_conduction_edge_in_hse06_ev": 0.71, "above_valence_edge_in_r2scan_ev": 2.35}, {"charges": "0/−1", "above_valence_edge_in_hse06_ev": 1.39, "below_conduction_edge_in_hse06_ev": 2.51, "above_valence_edge_in_r2scan_ev": 1.18}, {"charges": "+3/+1", "above_valence_edge_in_hse06_ev": 0.9, "below_conduction_edge_in_hse06_ev": 3.01, "above_valence_edge_in_r2scan_ev": 0.38, "notes_on_hse06": ["Here a carrier lies mainly on the film's atoms beyond the defect's first neighbours at charge +3, in a trap that the film has anyway or that the defect made."]}, {"charges": "+1/−1", "above_valence_edge_in_hse06_ev": 2.29, "below_conduction_edge_in_hse06_ev": 1.61, "above_valence_edge_in_r2scan_ev": 1.76}], "vertical_levels": [{"from_charge": "+2", "to_charge": "+1", "above_valence_edge_in_hse06_ev": 1.69, "below_conduction_edge_in_hse06_ev": 2.22}, {"from_charge": "0", "to_charge": "+1", "above_valence_edge_in_hse06_ev": 0.1, "below_conduction_edge_in_hse06_ev": 3.81}, {"from_charge": "0", "to_charge": "−1", "above_valence_edge_in_hse06_ev": 2.26, "below_conduction_edge_in_hse06_ev": 1.65}, {"from_charge": "−1", "to_charge": "0", "above_valence_edge_in_hse06_ev": 0.61, "below_conduction_edge_in_hse06_ev": 3.3}], "u_by_charge_in_hse06_ev": {"+1": 2.54, "0": -1.8}, "states_in_hse06": [{"charge": "+3", "unpaired_electrons": 0, "carriers": "some trapped elsewhere in the film", "lowest_of_the_charges_tried_at_fermi_levels": "below 0.90 eV", "formation_energy_in_r2scan_ev": -1.86, "correction_included_in_hse06_ev": 0.95, "bonds_of_the_added_Ag": "O at 2.16, O at 2.21 Å", "trapped_pairs": [{"what": "two holes, on a Te that five or six short bonds show to be hexavalent", "mainly_on": [{"atom": "Te70", "from_the_added_atom_angstrom": 7.6, "bonds": "O at 1.83, O at 1.87, O at 1.87, O at 1.90, O at 1.92 Å"}]}], "other_minima": [{"uncorrected_energy_over_this_in_hse06_ev": 0.63, "unpaired_electrons": 0, "carriers": "on or beside the defect"}, {"uncorrected_energy_over_this_in_hse06_ev": 0.62, "unpaired_electrons": 2}], "unpaired_electrons_tried_in_either_method": [0, 2], "starts": {"HSE06": 4, "r²SCAN": 24}, "largest_force_ev_per_angstrom": 0.029, "relaxed_positions_of_atoms_that_moved_over_0.15_angstrom": {"O3": [12.57, 3.75, 6.67], "O4": [8.49, 5.4, 5.34], "O5": [10.93, 3.36, 11.17], "O7": [3.0, 10.0, 11.97], "O8": [6.92, 1.19, 10.15], "O10": [3.32, 4.15, 3.82], "O11": [6.6, 2.85, 6.16], "O12": [9.85, 2.68, 2.37], "O13": [7.9, 2.56, 0.63], "O14": [8.41, 0.84, 7.21], "O15": [9.93, 3.43, 6.45], "O16": [2.29, -0.5, 7.05], "O17": [4.12, 2.5, 9.63], "O18": [11.15, 2.31, 8.57], "O19": [3.96, 6.03, 12.55], "O21": [1.28, 6.12, 3.83], "O22": [2.32, 5.23, 6.27], "O24": [5.03, 11.74, 3.29], "O25": [7.98, 4.65, 2.61], "O28": [5.71, 8.66, 7.26], "O29": [1.81, 4.26, 10.74], "O32": [9.86, 8.53, 7.93], "O34": [2.87, 8.08, 2.98], "O36": [3.07, 8.26, 7.67], "O37": [4.55, 8.04, 0.84], "O38": [9.77, 0.19, 0.93], "O39": [6.63, 9.45, 3.89], "O40": [2.85, 2.6, 0.57], "O41": [5.37, 5.81, 7.01], "O42": [6.23, 11.55, 5.75], "O43": [8.75, 7.87, 10.3], "O49": [8.57, 3.14, 9.61], "O51": [7.57, 6.93, 8.09], "O52": [1.39, 2.08, 2.73], "O54": [3.7, 9.19, 5.25], "O55": [3.21, 4.92, 8.71], "O57": [1.87, 0.76, 9.37], "O58": [4.08, 6.49, 4.83], "O59": [2.26, 2.71, 7.43], "O60": [9.88, 10.99, 9.49], "O61": [6.34, 5.93, 0.21], "O63": [6.02, 4.87, 4.43], "O64": [1.15, 4.48, 1.87], "Te69": [3.69, 4.17, 10.45], "Te70": [11.47, 2.3, 6.69], "Te71": [0.47, 0.46, 3.61], "Te72": [7.0, 2.97, 10.9], "Te73": [6.77, 11.34, 3.82], "Te75": [4.07, 9.69, 6.99], "Te76": [10.06, 2.07, 10.16], "Te77": [5.22, 5.88, 1.75], "Te78": [5.64, 11.37, 11.11], "Te79": [6.6, 1.21, 6.96], "Te80": [9.99, 0.8, 2.65], "Te82": [1.55, 4.4, 7.77], "Te83": [0.98, 10.73, 0.72], "Te85": [2.71, 7.63, 0.74], "Te86": [4.73, 2.29, 2.33], "Te89": [4.36, 4.77, 5.65], "Te91": [7.51, 3.72, 4.28], "Te92": [8.33, 10.0, 0.78], "Te93": [2.46, 7.55, 4.7], "Te94": [1.0, 2.86, 0.86], "Te95": [0.49, 10.96, 7.97], "Te99": [1.45, 4.24, 3.78], "Ag103": [4.1, -1.63, 2.42]}}, {"charge": "+2", "unpaired_electrons": 1, "carriers": "on or beside the defect", "formation_energy_in_r2scan_ev": -1.46, "correction_included_in_hse06_ev": 0.7, "bonds_of_the_added_Ag": "O at 2.00, O at 2.05, O at 2.27, O at 2.37 Å", "atoms_with_most_spin": [{"atom": "Ag103", "spin": 0.53}, {"atom": "O34", "spin": 0.2, "from_the_added_atom_angstrom": 2.0, "bonds": "Te at 1.88, Ag at 2.00 Å"}], "other_minima": [{"uncorrected_energy_over_this_in_hse06_ev": 0.06, "unpaired_electrons": 1}, {"uncorrected_energy_over_this_in_hse06_ev": 0.09, "unpaired_electrons": 1, "carriers": "some trapped elsewhere in the film"}], "unpaired_electrons_tried_in_either_method": [1], "starts": {"HSE06": 4, "r²SCAN": 22}, "largest_force_ev_per_angstrom": 0.027, "relaxed_positions_of_atoms_that_moved_over_0.15_angstrom": {"O2": [3.32, 7.52, 10.39], "O7": [3.05, 9.93, 11.9], "O8": [7.01, 1.18, 10.17], "O9": [11.53, 1.73, 4.79], "O12": [9.76, 2.69, 2.6], "O16": [2.36, -0.63, 7.12], "O17": [4.1, 2.67, 9.56], "O19": [3.98, 6.03, 12.57], "O20": [1.6, 10.97, 2.52], "O21": [1.34, 6.22, 3.76], "O23": [5.43, 1.72, 0.64], "O25": [7.92, 4.63, 2.73], "O27": [4.54, 11.53, 9.72], "O29": [1.93, 4.32, 10.8], "O33": [11.96, 0.75, 2.5], "O34": [2.6, 8.29, 3.27], "O35": [6.91, 10.19, 10.44], "O36": [3.02, 8.14, 7.78], "O37": [4.53, 8.02, 0.98], "O38": [9.77, 0.21, 1.11], "O40": [3.03, 2.68, 0.72], "O44": [7.01, 11.07, 1.52], "O46": [5.36, 4.08, 1.51], "O49": [8.84, 3.05, 9.75], "O50": [11.6, 10.47, 4.52], "O53": [12.35, 9.33, 1.28], "O54": [3.66, 9.16, 5.43], "O55": [3.05, 5.08, 8.58], "O57": [1.83, 0.87, 9.35], "O58": [3.96, 6.51, 4.98], "O61": [6.4, 6.02, 0.21], "O64": [1.17, 4.54, 1.9], "Te69": [3.72, 4.43, 10.18], "Te72": [7.19, 2.96, 10.89], "Te77": [5.26, 6.01, 1.72], "Te78": [5.69, 11.44, 11.2], "Te80": [10.09, 0.82, 2.84], "Te83": [1.09, 10.73, 0.7], "Te85": [2.7, 7.62, 0.77], "Te86": [4.65, 2.45, 2.19], "Te93": [2.29, 7.47, 4.93], "Te99": [1.37, 4.28, 3.84], "Ag103": [3.67, -1.52, 3.07]}}, {"charge": "+1", "unpaired_electrons": 0, "carriers": "on or beside the defect", "lowest_of_the_charges_tried_at_fermi_levels": "above 0.90 eV and below 2.29 eV", "formation_energy_in_r2scan_ev": -1.1, "correction_included_in_hse06_ev": 0.31, "bonds_of_the_added_Ag": "O at 2.12, O at 2.18, O at 2.55 Å", "other_minima": [{"uncorrected_energy_over_this_in_hse06_ev": 0.06, "unpaired_electrons": 0}], "unpaired_electrons_tried_in_either_method": [0, 2], "starts": {"HSE06": 4, "r²SCAN": 21}, "largest_force_ev_per_angstrom": 0.014, "relaxed_positions_of_atoms_that_moved_over_0.15_angstrom": {"O2": [3.24, 7.51, 10.33], "O7": [2.89, 9.93, 11.83], "O8": [7.11, 1.23, 10.21], "O9": [11.51, 1.73, 4.74], "O15": [9.83, 3.55, 6.17], "O19": [3.99, 6.05, 12.54], "O21": [1.24, 6.21, 3.78], "O22": [1.96, 5.05, 6.09], "O23": [5.52, 1.76, 0.66], "O24": [5.03, 11.76, 3.18], "O25": [7.96, 4.72, 2.75], "O26": [6.46, 2.4, 3.3], "O27": [4.67, 11.6, 9.75], "O28": [5.56, 8.53, 7.34], "O34": [2.92, 8.09, 3.09], "O35": [7.0, 10.24, 10.47], "O36": [2.9, 8.18, 7.74], "O37": [4.5, 8.06, 0.82], "O39": [6.61, 9.43, 3.81], "O40": [3.14, 2.66, 0.72], "O42": [6.05, 11.41, 5.69], "O44": [7.04, 11.11, 1.5], "O46": [5.41, 4.12, 1.53], "O49": [8.89, 3.14, 9.76], "O52": [1.51, 2.08, 2.82], "O53": [12.18, 9.24, 1.24], "O54": [3.56, 9.26, 5.39], "O57": [2.02, 1.01, 9.74], "O59": [2.18, 2.68, 7.47], "O61": [6.39, 6.05, 0.2], "O64": [1.25, 4.48, 1.89], "Te72": [7.24, 3.02, 10.89], "Te73": [6.71, 11.32, 3.79], "Te75": [3.95, 9.63, 7.17], "Te77": [5.25, 6.03, 1.71], "Te78": [5.79, 11.49, 11.25], "Te83": [0.89, 10.68, 0.63], "Te85": [2.67, 7.63, 0.73], "Te86": [4.72, 2.46, 2.22], "Te88": [3.34, 1.34, 8.55], "Te90": [11.74, 8.48, 10.98], "Te93": [2.37, 7.6, 4.77], "Te99": [1.39, 4.33, 3.85], "Ag103": [3.83, -1.47, 2.59]}}, {"charge": "0", "unpaired_electrons": 1, "carriers": "on or beside the defect", "formation_energy_in_r2scan_ev": 1.25, "bonds_of_the_added_Ag": "O at 2.11, O at 2.28, O at 2.41, Te at 2.73 Å", "atoms_with_most_spin": [{"atom": "Te73", "spin": 0.44, "from_the_added_atom_angstrom": 2.7, "bonds": "O at 1.90, O at 2.13, O at 2.22, Ag at 2.73 Å"}, {"atom": "Ag103", "spin": 0.21}, {"atom": "O24", "spin": 0.1, "from_the_added_atom_angstrom": 2.1, "bonds": "Te at 1.89, Ag at 2.11 Å"}], "other_minima": [{"uncorrected_energy_over_this_in_hse06_ev": -0.23, "unpaired_electrons": 1, "carriers": "some trapped elsewhere in the film"}], "unpaired_electrons_tried_in_either_method": [1], "starts": {"HSE06": 4, "r²SCAN": 25}, "largest_force_ev_per_angstrom": 0.031, "relaxed_positions_of_atoms_that_moved_over_0.15_angstrom": {"O1": [10.84, 6.13, 7.19], "O4": [8.6, 5.95, 5.4], "O11": [6.27, 2.53, 6.07], "O17": [4.15, 2.82, 9.49], "O19": [4.28, 6.24, 12.51], "O20": [1.18, 10.69, 2.64], "O23": [5.37, 1.67, 0.43], "O24": [3.54, 11.95, 1.96], "O26": [6.65, 1.99, 3.32], "O27": [4.59, 11.6, 9.73], "O28": [5.57, 8.29, 7.52], "O29": [1.97, 4.42, 10.72], "O30": [10.49, 7.44, 3.66], "O31": [10.41, 7.55, 0.94], "O34": [3.24, 8.28, 3.13], "O37": [4.68, 8.41, 0.53], "O39": [6.71, 9.09, 4.01], "O40": [2.99, 2.83, 0.69], "O41": [5.7, 5.48, 6.88], "O42": [5.99, 11.19, 5.94], "O46": [5.38, 3.91, 1.28], "O51": [7.71, 6.84, 8.09], "O52": [1.34, 2.19, 2.71], "O53": [12.24, 9.75, 0.92], "O54": [3.82, 9.26, 5.48], "O58": [4.07, 6.5, 5.07], "O61": [6.61, 5.96, 0.2], "O63": [5.73, 4.52, 4.32], "O64": [1.2, 4.65, 1.85], "O67": [0.71, 7.6, 11.06], "O68": [10.8, 5.07, 2.22], "Te69": [3.71, 4.59, 10.03], "Te72": [7.19, 2.88, 10.79], "Te73": [6.55, 10.98, 3.9], "Te75": [4.09, 9.5, 7.31], "Te78": [5.69, 11.37, 11.23], "Te83": [1.16, 10.96, 0.76], "Te84": [8.49, 8.06, 3.72], "Te86": [4.31, 2.14, 1.95], "Te89": [4.32, 4.68, 5.64], "Te90": [11.85, 8.77, 11.01], "Te91": [7.33, 3.41, 4.25], "Te93": [2.56, 7.67, 4.72], "Te94": [1.1, 3.03, 0.89], "Ag103": [3.97, -1.1, 3.12]}}, {"charge": "−1", "unpaired_electrons": 0, "carriers": "on or beside the defect", "lowest_of_the_charges_tried_at_fermi_levels": "above 2.29 eV", "formation_energy_in_r2scan_ev": 2.43, "correction_included_in_hse06_ev": -0.21, "bonds_of_the_added_Ag": "O at 2.27, O at 2.29, Te at 2.67 Å", "unpaired_electrons_tried_in_either_method": [0], "starts": {"HSE06": 3, "r²SCAN": 23}, "largest_force_ev_per_angstrom": 0.026, "relaxed_positions_of_atoms_that_moved_over_0.15_angstrom": {"O1": [10.85, 6.12, 7.17], "O4": [8.55, 5.91, 5.46], "O7": [2.95, 10.02, 11.74], "O8": [7.16, 1.0, 10.19], "O17": [4.13, 2.84, 9.47], "O19": [4.25, 6.21, 12.47], "O20": [1.15, 10.69, 2.59], "O23": [5.3, 1.61, 0.35], "O24": [3.23, 11.97, 1.55], "O26": [6.52, 2.0, 3.35], "O27": [4.61, 11.61, 9.7], "O28": [5.6, 8.27, 7.58], "O29": [1.9, 4.47, 10.65], "O30": [10.52, 7.45, 3.7], "O31": [10.43, 7.6, 0.97], "O34": [3.29, 8.33, 3.09], "O36": [2.85, 8.13, 7.71], "O37": [4.67, 8.38, 0.51], "O39": [6.72, 9.08, 4.02], "O40": [2.93, 2.98, 0.62], "O41": [5.67, 5.48, 6.91], "O42": [5.95, 11.23, 5.98], "O46": [5.3, 3.82, 1.31], "O47": [10.26, 10.7, 6.79], "O51": [7.71, 6.79, 8.14], "O52": [1.35, 2.18, 2.61], "O53": [12.27, 9.79, 0.88], "O54": [3.89, 9.22, 5.51], "O58": [4.08, 6.52, 5.07], "O62": [9.05, 9.0, 5.26], "O63": [5.74, 4.56, 4.35], "O64": [1.12, 4.69, 1.82], "O65": [11.49, 7.25, 9.76], "O67": [0.73, 7.63, 11.05], "O68": [10.7, 5.08, 2.23], "Te69": [3.67, 4.61, 9.99], "Te71": [0.36, 0.54, 3.54], "Te72": [7.18, 2.84, 10.76], "Te73": [6.54, 11.06, 3.93], "Te75": [4.12, 9.48, 7.33], "Te77": [5.48, 5.6, 1.74], "Te78": [5.7, 11.33, 11.21], "Te83": [1.24, 11.01, 0.72], "Te86": [4.15, 2.04, 1.8], "Te89": [4.31, 4.71, 5.64], "Te90": [11.89, 8.84, 11.06], "Te91": [7.3, 3.39, 4.25], "Te93": [2.63, 7.77, 4.7], "Te94": [1.03, 3.09, 0.85], "Te97": [9.82, 6.89, 8.92], "Te98": [1.7, 7.48, 9.23], "Te100": [6.74, 7.01, 6.62], "Ag103": [4.14, -1.07, 2.79]}}]}